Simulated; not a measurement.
{"material": "amorphous Dy₀.₈Al₀.₂O₁.₅ on GaN", "family": "amorphous insulators on GaN and silicon carbide", "design": {"channel": "GaN", "host": "Dy", "guest": "Al", "share": 0.2, "nitrogen": 0}, "what": "one periodic stack of amorphous Dy₀.₈Al₀.₂O₁.₅ and GaN(0001), with two interfaces", "formula": "Al9Dy35Ga120H18N120O75", "method": "Quenched from the melt with the learned potential PET-MAD, and partly relaxed in r²SCAN (our DFT code) with the channel's inner planes held. The barriers use this stack's line-up, HSE06 edges for the channel, and dielectric-dependent PBE0 edges for the vibrating glass. The channel is two mirrored halves, whose backs are capped with hydrogen and face each other across a gap.", "check_against_measurements": {"summary": "Barriers for holes were compared with 18 photoemission values from three groups, mostly of simple oxides on GaN. A change of insulator within one group's values was 0.63 eV off, against 1.03 eV for predicting no change, but among the metal oxides alone it was hardly better than predicting no change. Barriers for electrons failed the same check (1.6 eV off, no better than no change), and oxynitrides, the interface's own dipole and the other properties are unchecked.", "properties": {"barrier for holes": {"bar": "missed, with an error in a change of 0.63 eV, where 0.5 was allowed and predicting no change gives 1.03", "least_change_taken_as_resolved": "0.65 eV"}}, "failed": {"barrier for electrons": "an error in a change of 1.63 eV, against a bar of 0.50 and 1.60 for predicting no change"}}, "known_limit": "Against 12 measured cases on GaN and SiC, ten of this method's conduction edges were within about 0.8 eV, as often high as low. MgO's was about 3 eV too low, and that of an oxide of Al and Ti 1.5 eV too high. So a change in the barrier for electrons between insulators was no better than predicting none. Where our DFT code holds a lanthanide's 4f shell in the core, it uses pslibrary's PAW files with an added f projector. That projector was set by agreement with VASP, so a repeat in VASP isn't wholly independent.", "caveats": ["The learned potential treated Dy as Y. DFT has Dy with its 4f shell in the core, so the edges leave out any 4f levels.", "By our own rule, a cell is partly crystallised if its cations' strongest Bragg peak is over half a perfect crystal's. Glassy ones have 0.15 to 0.4 of it, and some lie between.", "The hybrid's gaps of these glasses can miss those of real films by about 2 eV either way. Silica's is 9.9 eV against a measured 8.9 (Afanas'ev and Stesmans, 2000), and MgO's barriers on GaN are 2.3 eV for holes and 0.1 for electrons, against a measured 1.2 and 2.8 (Supardan and colleagues, 2019)."], "quench_ps": 13.8, "partly_crystallised": false, "strongest_bragg_peak_of_the_cations": 0.212, "barriers_ev": {"electrons": 0.749, "holes": 1.83}, "r2scan_gap_at_one_k_point_ev": 2.402, "largest_force_left_ev_angstrom": 0.268, "structure_from_learned_potential": {"lattice_angstrom": [[9.567, 5.524, 0.0], [-9.567, 5.524, 0.0], [0.0, 0.0, 46.083]], "sites_fractional": [["Ga", 0.0101, 0.5091, 0.6098], ["Ga", 0.1781, 0.8394, 0.6101], ["Ga", 0.0058, 0.0011, 0.6073], ["Ga", 0.1732, 0.3408, 0.6081], ["Ga", 0.3436, 0.6731, 0.61], ["Ga", 0.3402, 0.1688, 0.61], ["Ga", 0.5062, 0.5042, 0.608], ["Ga", 0.679, 0.8362, 0.6071], ["Ga", 0.508, 0.0047, 0.6109], ["Ga", 0.6686, 0.336, 0.6097], ["Ga", 0.8425, 0.6755, 0.609], ["Ga", 0.8389, 0.1709, 0.6076], ["N", 0.1762, 0.671, 0.5953], ["N", 0.3432, 0.0053, 0.5954], ["N", 0.1733, 0.1713, 0.5957], ["N", 0.3398, 0.5058, 0.5948], ["N", 0.5099, 0.839, 0.5959], ["N", 0.5043, 0.3358, 0.5948], ["N", 0.6743, 0.6682, 0.594], ["N", 0.8407, 0.0054, 0.5937], ["N", 0.6711, 0.1711, 0.5953], ["N", 0.8389, 0.5045, 0.5966], ["N", 0.0089, 0.8363, 0.5945], ["N", 0.0064, 0.3408, 0.5949], ["Ga", 0.168, 0.6673, 0.553], ["Ga", 0.3347, 0.0007, 0.5531], ["Ga", 0.1681, 0.1675, 0.5529], ["Ga", 0.3342, 0.5012, 0.5526], ["Ga", 0.5008, 0.8343, 0.5531], ["Ga", 0.5004, 0.3331, 0.5527], ["Ga", 0.6677, 0.6665, 0.5521], ["Ga", 0.8342, 0.0008, 0.5519], ["Ga", 0.6664, 0.1669, 0.5529], ["Ga", 0.834, 0.5004, 0.5533], ["Ga", 0.0013, 0.8333, 0.5524], ["Ga", 0.001, 0.3348, 0.5526], ["N", 0.0, 0.5, 0.5386], ["N", 0.1667, 0.8333, 0.5386], ["N", 0.0, 0.0, 0.5386], ["N", 0.1667, 0.3333, 0.5386], ["N", 0.3333, 0.6667, 0.5386], ["N", 0.3333, 0.1667, 0.5386], ["N", 0.5, 0.5, 0.5386], ["N", 0.6667, 0.8333, 0.5386], ["N", 0.5, 0.0, 0.5386], ["N", 0.6667, 0.3333, 0.5386], ["N", 0.8333, 0.6667, 0.5386], ["N", 0.8333, 0.1667, 0.5386], ["Ga", 0.0, 0.5, 0.4961], ["Ga", 0.1667, 0.8333, 0.4961], ["Ga", 0.0, 0.0, 0.4961], ["Ga", 0.1667, 0.3333, 0.4961], ["Ga", 0.3333, 0.6667, 0.4961], ["Ga", 0.3333, 0.1667, 0.4961], ["Ga", 0.5, 0.5, 0.4961], ["Ga", 0.6667, 0.8333, 0.4961], ["Ga", 0.5, 0.0, 0.4961], ["Ga", 0.6667, 0.3333, 0.4961], ["Ga", 0.8333, 0.6667, 0.4961], ["Ga", 0.8333, 0.1667, 0.4961], ["N", 0.1667, 0.6667, 0.4822], ["N", 0.3333, 1.0, 0.4822], ["N", 0.1667, 0.1667, 0.4822], ["N", 0.3333, 0.5, 0.4822], ["N", 0.5, 0.8333, 0.4822], ["N", 0.5, 0.3333, 0.4822], ["N", 0.6667, 0.6667, 0.4822], ["N", 0.8333, 1.0, 0.4822], ["N", 0.6667, 0.1667, 0.4822], ["N", 0.8333, 0.5, 0.4822], ["N", 0.0, 0.8333, 0.4822], ["N", 1.0, 0.3333, 0.4822], ["Ga", 0.1667, 0.6667, 0.4398], ["Ga", 0.3333, 1.0, 0.4398], ["Ga", 0.1667, 0.1667, 0.4398], ["Ga", 0.3333, 0.5, 0.4398], ["Ga", 0.5, 0.8333, 0.4398], ["Ga", 0.5, 0.3333, 0.4398], ["Ga", 0.6667, 0.6667, 0.4398], ["Ga", 0.8333, 1.0, 0.4398], ["Ga", 0.6667, 0.1667, 0.4398], ["Ga", 0.8333, 0.5, 0.4398], ["Ga", 0.0, 0.8333, 0.4398], ["Ga", 1.0, 0.3333, 0.4398], ["N", 0.0, 0.5, 0.4259], ["N", 0.1667, 0.8333, 0.4259], ["N", 0.0, 0.0, 0.4259], ["N", 0.1667, 0.3333, 0.4259], ["N", 0.3333, 0.6667, 0.4259], ["N", 0.3333, 0.1667, 0.4259], ["N", 0.5, 0.5, 0.4259], ["N", 0.6667, 0.8333, 0.4259], ["N", 0.5, 0.0, 0.4259], ["N", 0.6667, 0.3333, 0.4259], ["N", 0.8333, 0.6667, 0.4259], ["N", 0.8333, 0.1667, 0.4259], ["Ga", 0.0, 0.5, 0.3834], ["Ga", 0.1667, 0.8333, 0.3834], ["Ga", 0.0, 0.0, 0.3834], ["Ga", 0.1667, 0.3333, 0.3834], ["Ga", 0.3333, 0.6667, 0.3834], ["Ga", 0.3333, 0.1667, 0.3834], ["Ga", 0.5, 0.5, 0.3834], ["Ga", 0.6667, 0.8333, 0.3834], ["Ga", 0.5, 0.0, 0.3834], ["Ga", 0.6667, 0.3333, 0.3834], ["Ga", 0.8333, 0.6667, 0.3834], ["Ga", 0.8333, 0.1667, 0.3834], ["N", 0.1667, 0.6667, 0.3695], ["N", 0.3333, 1.0, 0.3695], ["N", 0.1667, 0.1667, 0.3695], ["N", 0.3333, 0.5, 0.3695], ["N", 0.5, 0.8333, 0.3695], ["N", 0.5, 0.3333, 0.3695], ["N", 0.6667, 0.6667, 0.3695], ["N", 0.8333, 1.0, 0.3695], ["N", 0.6667, 0.1667, 0.3695], ["N", 0.8333, 0.5, 0.3695], ["N", 0.0, 0.8333, 0.3695], ["N", 1.0, 0.3333, 0.3695], ["H", 0.3333, 1.0, 0.3474], ["H", 0.1667, 0.1667, 0.3474], ["H", 0.3333, 0.5, 0.3474], ["H", 0.5, 0.8333, 0.3474], ["H", 0.6667, 0.6667, 0.3474], ["H", 0.6667, 0.1667, 0.3474], ["H", 0.8333, 0.5, 0.3474], ["H", 0.0, 0.8333, 0.3474], ["H", 1.0, 0.3333, 0.3474], ["Ga", 0.9977, 0.4959, 0.9994], ["Ga", 0.168, 0.8257, 0.9985], ["Ga", 0.9985, 0.9987, 0.9987], ["Ga", 0.1693, 0.3287, 0.0004], ["Ga", 0.3249, 0.6569, 0.0001], ["Ga", 0.3341, 0.1599, 0.9997], ["Ga", 0.4972, 0.4939, 0.9978], ["Ga", 0.6588, 0.8257, 0.9992], ["Ga", 0.4983, 0.9941, 0.0032], ["Ga", 0.663, 0.3289, 0.0007], ["Ga", 0.8317, 0.6645, 0.002], ["Ga", 0.8351, 0.1684, 0.999], ["N", 0.1616, 0.6597, 0.0143], ["N", 0.3295, 0.9919, 0.0144], ["N", 0.1659, 0.16, 0.0137], ["N", 0.3347, 0.4971, 0.0139], ["N", 0.4952, 0.8239, 0.0145], ["N", 0.4985, 0.3308, 0.014], ["N", 0.663, 0.663, 0.0131], ["N", 0.8276, 0.9948, 0.0124], ["N", 0.6671, 0.1645, 0.0141], ["N", 0.8312, 0.4961, 0.0141], ["N", 0.0017, 0.832, 0.0129], ["N", 0.0018, 0.3322, 0.0137], ["Ga", 0.166, 0.666, 0.0563], ["Ga", 0.332, 0.9989, 0.0565], ["Ga", 0.1667, 0.1656, 0.056], ["Ga", 0.3341, 0.4998, 0.056], ["Ga", 0.4995, 0.8314, 0.0566], ["Ga", 0.4998, 0.3335, 0.0561], ["Ga", 0.6654, 0.6659, 0.056], ["Ga", 0.8326, 0.9993, 0.0555], ["Ga", 0.6676, 0.167, 0.0565], ["Ga", 0.8335, 0.4992, 0.0564], ["Ga", 0.0012, 0.834, 0.0558], ["Ga", 0.0006, 0.3335, 0.056], ["N", 0.0, 0.5, 0.0702], ["N", 0.1667, 0.8333, 0.0702], ["N", 0.0, 0.0, 0.0702], ["N", 0.1667, 0.3333, 0.0702], ["N", 0.3333, 0.6667, 0.0702], ["N", 0.3333, 0.1667, 0.0702], ["N", 0.5, 0.5, 0.0702], ["N", 0.6667, 0.8333, 0.0702], ["N", 0.5, 0.0, 0.0702], ["N", 0.6667, 0.3333, 0.0702], ["N", 0.8333, 0.6667, 0.0702], ["N", 0.8333, 0.1667, 0.0702], ["Ga", 0.0, 0.5, 0.1127], ["Ga", 0.1667, 0.8333, 0.1127], ["Ga", 0.0, 0.0, 0.1127], ["Ga", 0.1667, 0.3333, 0.1127], ["Ga", 0.3333, 0.6667, 0.1127], ["Ga", 0.3333, 0.1667, 0.1127], ["Ga", 0.5, 0.5, 0.1127], ["Ga", 0.6667, 0.8333, 0.1127], ["Ga", 0.5, 0.0, 0.1127], ["Ga", 0.6667, 0.3333, 0.1127], ["Ga", 0.8333, 0.6667, 0.1127], ["Ga", 0.8333, 0.1667, 0.1127], ["N", 0.1667, 0.6667, 0.1266], ["N", 0.3333, 1.0, 0.1266], ["N", 0.1667, 0.1667, 0.1266], ["N", 0.3333, 0.5, 0.1266], ["N", 0.5, 0.8333, 0.1266], ["N", 0.5, 0.3333, 0.1266], ["N", 0.6667, 0.6667, 0.1266], ["N", 0.8333, 1.0, 0.1266], ["N", 0.6667, 0.1667, 0.1266], ["N", 0.8333, 0.5, 0.1266], ["N", 0.0, 0.8333, 0.1266], ["N", 1.0, 0.3333, 0.1266], ["Ga", 0.1667, 0.6667, 0.1691], ["Ga", 0.3333, 1.0, 0.1691], ["Ga", 0.1667, 0.1667, 0.1691], ["Ga", 0.3333, 0.5, 0.1691], ["Ga", 0.5, 0.8333, 0.1691], ["Ga", 0.5, 0.3333, 0.1691], ["Ga", 0.6667, 0.6667, 0.1691], ["Ga", 0.8333, 1.0, 0.1691], ["Ga", 0.6667, 0.1667, 0.1691], ["Ga", 0.8333, 0.5, 0.1691], ["Ga", 0.0, 0.8333, 0.1691], ["Ga", 1.0, 0.3333, 0.1691], ["N", 0.0, 0.5, 0.183], ["N", 0.1667, 0.8333, 0.183], ["N", 0.0, 0.0, 0.183], ["N", 0.1667, 0.3333, 0.183], ["N", 0.3333, 0.6667, 0.183], ["N", 0.3333, 0.1667, 0.183], ["N", 0.5, 0.5, 0.183], ["N", 0.6667, 0.8333, 0.183], ["N", 0.5, 0.0, 0.183], ["N", 0.6667, 0.3333, 0.183], ["N", 0.8333, 0.6667, 0.183], ["N", 0.8333, 0.1667, 0.183], ["Ga", 0.0, 0.5, 0.2254], ["Ga", 0.1667, 0.8333, 0.2254], ["Ga", 0.0, 0.0, 0.2254], ["Ga", 0.1667, 0.3333, 0.2254], ["Ga", 0.3333, 0.6667, 0.2254], ["Ga", 0.3333, 0.1667, 0.2254], ["Ga", 0.5, 0.5, 0.2254], ["Ga", 0.6667, 0.8333, 0.2254], ["Ga", 0.5, 0.0, 0.2254], ["Ga", 0.6667, 0.3333, 0.2254], ["Ga", 0.8333, 0.6667, 0.2254], ["Ga", 0.8333, 0.1667, 0.2254], ["N", 0.1667, 0.6667, 0.2393], ["N", 0.3333, 1.0, 0.2393], ["N", 0.1667, 0.1667, 0.2393], ["N", 0.3333, 0.5, 0.2393], ["N", 0.5, 0.8333, 0.2393], ["N", 0.5, 0.3333, 0.2393], ["N", 0.6667, 0.6667, 0.2393], ["N", 0.8333, 1.0, 0.2393], ["N", 0.6667, 0.1667, 0.2393], ["N", 0.8333, 0.5, 0.2393], ["N", 0.0, 0.8333, 0.2393], ["N", 1.0, 0.3333, 0.2393], ["H", 0.3333, 1.0, 0.2615], ["H", 0.1667, 0.1667, 0.2615], ["H", 0.3333, 0.5, 0.2615], ["H", 0.5, 0.8333, 0.2615], ["H", 0.6667, 0.6667, 0.2615], ["H", 0.6667, 0.1667, 0.2615], ["H", 0.8333, 0.5, 0.2615], ["H", 0.0, 0.8333, 0.2615], ["H", 1.0, 0.3333, 0.2615], ["O", 0.8499, 0.5199, 0.7029], ["O", 0.822, 0.8304, 0.9091], ["O", 0.8543, 0.692, 0.8493], ["Dy", 0.0395, 0.7274, 0.6782], ["Al", 0.2001, 0.7107, 0.9295], ["Dy", 0.8314, 0.4958, 0.8685], ["O", 0.9658, 0.8618, 0.7], ["O", 0.5164, 0.3564, 0.7034], ["Dy", 0.8194, 0.1307, 0.7301], ["O", 0.0198, 0.5261, 0.6511], ["O", 0.4959, 0.5397, 0.8245], ["O", 0.5023, 0.4613, 0.8921], ["Al", 0.3131, 0.8464, 0.7216], ["Al", 0.75, 0.1405, 0.8827], ["O", 0.872, 0.5202, 0.7862], ["O", 0.169, 0.5709, 0.7924], ["O", 0.6671, 0.3369, 0.6507], ["Dy", 0.364, 0.9794, 0.8021], ["Dy", 0.1475, 0.8637, 0.8599], ["O", 0.9776, 0.9849, 0.9587], ["O", 0.3059, 0.2533, 0.8425], ["O", 0.68, 0.3365, 0.9599], ["O", 0.7945, 0.5356, 0.913], ["O", 0.6209, 0.6824, 0.7652], ["Dy", 0.2013, 0.5426, 0.6783], ["O", 0.0071, 0.3244, 0.6995], ["O", 0.3656, 0.1592, 0.9611], ["Al", 0.469, 0.8211, 0.9473], ["Al", 0.8536, 0.8579, 0.6685], ["Dy", 0.781, 0.4019, 0.7421], ["O", 0.3242, 0.4886, 0.7088], ["O", 0.9922, 0.9889, 0.6471], ["O", 0.6753, 0.4257, 0.8331], ["Dy", 0.6459, 0.6195, 0.9251], ["O", 0.1892, 0.3301, 0.9614], ["O", 0.1793, 0.2907, 0.9041], ["Dy", 0.1114, 0.2226, 0.8617], ["Dy", 0.4867, 0.1425, 0.6802], ["Dy", 0.5572, 0.8469, 0.6723], ["O", 0.802, 0.8634, 0.812], ["O", 0.5027, 0.4898, 0.9576], ["O", 0.6046, 0.406, 0.7723], ["Dy", 0.0784, 0.7028, 0.7762], ["Dy", 0.8095, 0.8358, 0.7363], ["Al", 0.1629, 0.5517, 0.8709], ["O", 0.2407, 0.1024, 0.7774], ["O", 0.5492, 0.7168, 0.8697], ["O", 0.9444, 0.3372, 0.7543], ["O", 0.8259, 0.6483, 0.9613], ["O", 0.8071, 0.9759, 0.6955], ["O", 0.3554, 0.1778, 0.6501], ["O", 0.1567, 0.8001, 0.9584], ["O", 0.8551, 0.1861, 0.6471], ["Dy", 0.9964, 0.8246, 0.9353], ["Dy", 0.0095, 0.1608, 0.6715], ["O", 0.4893, 0.1947, 0.8101], ["O", 0.5066, 0.9784, 0.9639], ["Dy", 0.4775, 0.8754, 0.8735], ["O", 0.2643, 0.7159, 0.8538], ["O", 0.6949, 0.2626, 0.8789], ["O", 0.7418, 0.2296, 0.7966], ["O", 0.5301, 0.0088, 0.6515], ["Dy", 0.1479, 0.0252, 0.7317], ["Dy", 0.7179, 0.625, 0.8064], ["O", 0.6954, 0.2176, 0.7112], ["Dy", 0.3777, 0.3101, 0.7987], ["Dy", 0.9722, 0.3772, 0.8034], ["Dy", 0.4798, 0.2295, 0.8618], ["Dy", 0.6804, 0.5295, 0.6752], ["O", 0.7008, 0.9638, 0.7596], ["O", 0.3761, 0.8153, 0.9154], ["O", 0.7064, 0.0145, 0.8545], ["O", 0.1071, 0.7724, 0.9026], ["O", 0.9914, 0.089, 0.7497], ["Dy", 0.498, 0.794, 0.7596], ["Dy", 0.5325, 0.1442, 0.9349], ["Dy", 0.1429, 0.3334, 0.7385], ["O", 0.5114, 0.5015, 0.6476], ["O", 0.04, 0.9937, 0.8538], ["O", 0.1931, 0.8406, 0.6487], ["Dy", 0.504, 0.4995, 0.7364], ["O", 0.3161, 0.6732, 0.9602], ["O", 0.3066, 0.8441, 0.7604], ["O", 0.9829, 0.1827, 0.8152], ["O", 0.1717, 0.6881, 0.7094], ["O", 0.8597, 0.1841, 0.9594], ["O", 0.3773, 0.9962, 0.8522], ["O", 0.1385, 0.8518, 0.8116], ["O", 0.3131, 0.9959, 0.7099], ["Dy", 0.8087, 0.0025, 0.9343], ["O", 0.9106, 0.1723, 0.8964], ["O", 0.3251, 0.426, 0.7677], ["O", 0.6239, 0.8096, 0.9556], ["O", 0.8543, 0.7007, 0.6506], ["O", 0.1394, 0.5493, 0.9084], ["Al", 0.8248, 0.4924, 0.9479], ["O", 0.6612, 0.673, 0.7059], ["Dy", 0.0321, 0.9946, 0.8003], ["Dy", 0.3402, 0.3035, 0.9314], ["Al", 0.6594, 0.3283, 0.8018], ["Dy", 0.0485, 0.3449, 0.9324], ["O", 0.1782, 0.3523, 0.649], ["Dy", 0.3472, 0.6324, 0.8187], ["Dy", 0.8063, 0.8534, 0.8618], ["O", 0.3689, 0.6818, 0.6503], ["O", 0.4702, 0.8467, 0.7154], ["O", 0.9792, 0.4941, 0.9584], ["O", 0.9792, 0.8308, 0.7622], ["O", 0.7052, 0.8275, 0.6466], ["O", 0.4901, 0.859, 0.8056], ["Al", 0.454, 0.531, 0.8633], ["Dy", 0.8451, 0.3434, 0.673], ["O", 0.6329, 0.0238, 0.9096], ["Dy", 0.3457, 0.3422, 0.6739], ["Dy", 0.7385, 0.0277, 0.8075], ["O", 0.0013, 0.4588, 0.852], ["O", 0.1787, 0.1988, 0.7052], ["O", 0.4019, 0.1686, 0.9043], ["O", 0.2699, 0.4823, 0.8573]]}, "structure_after_r2scan": {"lattice_angstrom": [[9.567, 5.524, 0.0], [-9.567, 5.524, 0.0], [0.0, 0.0, 46.083]], "sites_fractional": [["Ga", 0.0078, 0.5097, 0.6104], ["Ga", 0.1751, 0.84, 0.6103], ["Ga", 0.0034, 0.0027, 0.6075], ["Ga", 0.1695, 0.3403, 0.609], ["Ga", 0.3401, 0.6719, 0.6107], ["Ga", 0.3376, 0.1695, 0.6101], ["Ga", 0.5036, 0.504, 0.6081], ["Ga", 0.6754, 0.8356, 0.607], ["Ga", 0.5055, 0.0053, 0.6108], ["Ga", 0.6663, 0.3364, 0.6099], ["Ga", 0.84, 0.6756, 0.609], ["Ga", 0.8367, 0.1713, 0.6084], ["N", 0.1739, 0.6715, 0.5957], ["N", 0.3408, 0.0058, 0.5956], ["N", 0.1712, 0.1723, 0.5959], ["N", 0.3366, 0.5051, 0.5952], ["N", 0.5064, 0.8383, 0.5962], ["N", 0.5022, 0.3359, 0.5949], ["N", 0.672, 0.668, 0.594], ["N", 0.8378, 0.0058, 0.594], ["N", 0.6694, 0.1716, 0.5956], ["N", 0.8373, 0.5051, 0.5968], ["N", 0.0064, 0.8375, 0.5947], ["N", 0.0039, 0.3413, 0.5953], ["Ga", 0.1677, 0.6673, 0.5533], ["Ga", 0.3345, 0.0008, 0.5532], ["Ga", 0.1679, 0.1678, 0.553], ["Ga", 0.3336, 0.501, 0.5528], ["Ga", 0.5002, 0.8341, 0.5532], ["Ga", 0.5002, 0.3332, 0.5528], ["Ga", 0.6674, 0.6664, 0.5521], ["Ga", 0.8339, 0.0011, 0.5521], ["Ga", 0.6664, 0.167, 0.553], ["Ga", 0.8339, 0.5005, 0.5534], ["Ga", 0.0011, 0.8335, 0.5526], ["Ga", 0.0007, 0.3349, 0.5529], ["N", 0.0, 0.5, 0.5386], ["N", 0.1667, 0.8333, 0.5386], ["N", 0.0, 0.0, 0.5386], ["N", 0.1667, 0.3333, 0.5386], ["N", 0.3333, 0.6667, 0.5386], ["N", 0.3333, 0.1667, 0.5386], ["N", 0.5, 0.5, 0.5386], ["N", 0.6667, 0.8333, 0.5386], ["N", 0.5, 0.0, 0.5386], ["N", 0.6667, 0.3333, 0.5386], ["N", 0.8333, 0.6667, 0.5386], ["N", 0.8333, 0.1667, 0.5386], ["Ga", 0.0, 0.5, 0.4961], ["Ga", 0.1667, 0.8333, 0.4961], ["Ga", 0.0, 0.0, 0.4961], ["Ga", 0.1667, 0.3333, 0.4961], ["Ga", 0.3333, 0.6667, 0.4961], ["Ga", 0.3333, 0.1667, 0.4961], ["Ga", 0.5, 0.5, 0.4961], ["Ga", 0.6667, 0.8333, 0.4961], ["Ga", 0.5, 0.0, 0.4961], ["Ga", 0.6667, 0.3333, 0.4961], ["Ga", 0.8333, 0.6667, 0.4961], ["Ga", 0.8333, 0.1667, 0.4961], ["N", 0.1667, 0.6667, 0.4822], ["N", 0.3333, 1.0, 0.4822], ["N", 0.1667, 0.1667, 0.4822], ["N", 0.3333, 0.5, 0.4822], ["N", 0.5, 0.8333, 0.4822], ["N", 0.5, 0.3333, 0.4822], ["N", 0.6667, 0.6667, 0.4822], ["N", 0.8333, 1.0, 0.4822], ["N", 0.6667, 0.1667, 0.4822], ["N", 0.8333, 0.5, 0.4822], ["N", 0.0, 0.8333, 0.4822], ["N", 1.0, 0.3333, 0.4822], ["Ga", 0.1667, 0.6667, 0.4398], ["Ga", 0.3333, 1.0, 0.4398], ["Ga", 0.1667, 0.1667, 0.4398], ["Ga", 0.3333, 0.5, 0.4398], ["Ga", 0.5, 0.8333, 0.4398], ["Ga", 0.5, 0.3333, 0.4398], ["Ga", 0.6667, 0.6667, 0.4398], ["Ga", 0.8333, 1.0, 0.4398], ["Ga", 0.6667, 0.1667, 0.4398], ["Ga", 0.8333, 0.5, 0.4398], ["Ga", 0.0, 0.8333, 0.4398], ["Ga", 1.0, 0.3333, 0.4398], ["N", 0.0, 0.5, 0.4259], ["N", 0.1667, 0.8333, 0.4259], ["N", 0.0, 0.0, 0.4259], ["N", 0.1667, 0.3333, 0.4259], ["N", 0.3333, 0.6667, 0.4259], ["N", 0.3333, 0.1667, 0.4259], ["N", 0.5, 0.5, 0.4259], ["N", 0.6667, 0.8333, 0.4259], ["N", 0.5, 0.0, 0.4259], ["N", 0.6667, 0.3333, 0.4259], ["N", 0.8333, 0.6667, 0.4259], ["N", 0.8333, 0.1667, 0.4259], ["Ga", 0.0, 0.5, 0.3834], ["Ga", 0.1667, 0.8333, 0.3834], ["Ga", 0.0, 0.0, 0.3834], ["Ga", 0.1667, 0.3333, 0.3834], ["Ga", 0.3333, 0.6667, 0.3834], ["Ga", 0.3333, 0.1667, 0.3834], ["Ga", 0.5, 0.5, 0.3834], ["Ga", 0.6667, 0.8333, 0.3834], ["Ga", 0.5, 0.0, 0.3834], ["Ga", 0.6667, 0.3333, 0.3834], ["Ga", 0.8333, 0.6667, 0.3834], ["Ga", 0.8333, 0.1667, 0.3834], ["N", 0.1667, 0.6667, 0.3695], ["N", 0.3333, 1.0, 0.3695], ["N", 0.1667, 0.1667, 0.3695], ["N", 0.3333, 0.5, 0.3695], ["N", 0.5, 0.8333, 0.3695], ["N", 0.5, 0.3333, 0.3695], ["N", 0.6667, 0.6667, 0.3695], ["N", 0.8333, 1.0, 0.3695], ["N", 0.6667, 0.1667, 0.3695], ["N", 0.8333, 0.5, 0.3695], ["N", 0.0, 0.8333, 0.3695], ["N", 1.0, 0.3333, 0.3695], ["H", 0.3333, 1.0, 0.3474], ["H", 0.1667, 0.1667, 0.3474], ["H", 0.3333, 0.5, 0.3474], ["H", 0.5, 0.8333, 0.3474], ["H", 0.6667, 0.6667, 0.3474], ["H", 0.6667, 0.1667, 0.3474], ["H", 0.8333, 0.5, 0.3474], ["H", 0.0, 0.8333, 0.3474], ["H", 1.0, 0.3333, 0.3474], ["Ga", 0.9951, 0.4956, 0.9991], ["Ga", 0.1653, 0.8251, 0.9987], ["Ga", 0.9962, 0.9981, 0.9988], ["Ga", 0.1671, 0.3289, 0.0001], ["Ga", 0.3232, 0.6576, 0.9999], ["Ga", 0.3322, 0.1598, 0.9996], ["Ga", 0.4952, 0.4937, 0.9968], ["Ga", 0.6557, 0.8254, 0.999], ["Ga", 0.4958, 0.9942, 0.003], ["Ga", 0.6599, 0.3266, 0.0004], ["Ga", 0.8285, 0.6631, 0.0016], ["Ga", 0.8327, 0.1672, 0.9989], ["N", 0.1594, 0.659, 0.0141], ["N", 0.3273, 0.9919, 0.0144], ["N", 0.1641, 0.1603, 0.0135], ["N", 0.3335, 0.4972, 0.0134], ["N", 0.493, 0.8243, 0.0145], ["N", 0.4969, 0.3312, 0.0137], ["N", 0.6604, 0.6624, 0.0127], ["N", 0.8257, 0.9943, 0.0124], ["N", 0.6651, 0.1636, 0.014], ["N", 0.8286, 0.4949, 0.0138], ["N", 0.9987, 0.8307, 0.0128], ["N", 0.9997, 0.332, 0.0134], ["Ga", 0.1657, 0.6658, 0.0562], ["Ga", 0.3317, 0.9989, 0.0564], ["Ga", 0.1664, 0.1657, 0.0559], ["Ga", 0.334, 0.4999, 0.0558], ["Ga", 0.4992, 0.8316, 0.0565], ["Ga", 0.4996, 0.3338, 0.0559], ["Ga", 0.6648, 0.6658, 0.0558], ["Ga", 0.8321, 0.9992, 0.0555], ["Ga", 0.6673, 0.1669, 0.0564], ["Ga", 0.8331, 0.4991, 0.0563], ["Ga", 0.0007, 0.8337, 0.0557], ["Ga", 0.0003, 0.3337, 0.0559], ["N", 0.0, 0.5, 0.0702], ["N", 0.1667, 0.8333, 0.0702], ["N", 0.0, 0.0, 0.0702], ["N", 0.1667, 0.3333, 0.0702], ["N", 0.3333, 0.6667, 0.0702], ["N", 0.3333, 0.1667, 0.0702], ["N", 0.5, 0.5, 0.0702], ["N", 0.6667, 0.8333, 0.0702], ["N", 0.5, 0.0, 0.0702], ["N", 0.6667, 0.3333, 0.0702], ["N", 0.8333, 0.6667, 0.0702], ["N", 0.8333, 0.1667, 0.0702], ["Ga", 0.0, 0.5, 0.1127], ["Ga", 0.1667, 0.8333, 0.1127], ["Ga", 0.0, 0.0, 0.1127], ["Ga", 0.1667, 0.3333, 0.1127], ["Ga", 0.3333, 0.6667, 0.1127], ["Ga", 0.3333, 0.1667, 0.1127], ["Ga", 0.5, 0.5, 0.1127], ["Ga", 0.6667, 0.8333, 0.1127], ["Ga", 0.5, 0.0, 0.1127], ["Ga", 0.6667, 0.3333, 0.1127], ["Ga", 0.8333, 0.6667, 0.1127], ["Ga", 0.8333, 0.1667, 0.1127], ["N", 0.1667, 0.6667, 0.1266], ["N", 0.3333, 1.0, 0.1266], ["N", 0.1667, 0.1667, 0.1266], ["N", 0.3333, 0.5, 0.1266], ["N", 0.5, 0.8333, 0.1266], ["N", 0.5, 0.3333, 0.1266], ["N", 0.6667, 0.6667, 0.1266], ["N", 0.8333, 1.0, 0.1266], ["N", 0.6667, 0.1667, 0.1266], ["N", 0.8333, 0.5, 0.1266], ["N", 0.0, 0.8333, 0.1266], ["N", 1.0, 0.3333, 0.1266], ["Ga", 0.1667, 0.6667, 0.1691], ["Ga", 0.3333, 1.0, 0.1691], ["Ga", 0.1667, 0.1667, 0.1691], ["Ga", 0.3333, 0.5, 0.1691], ["Ga", 0.5, 0.8333, 0.1691], ["Ga", 0.5, 0.3333, 0.1691], ["Ga", 0.6667, 0.6667, 0.1691], ["Ga", 0.8333, 1.0, 0.1691], ["Ga", 0.6667, 0.1667, 0.1691], ["Ga", 0.8333, 0.5, 0.1691], ["Ga", 0.0, 0.8333, 0.1691], ["Ga", 1.0, 0.3333, 0.1691], ["N", 0.0, 0.5, 0.183], ["N", 0.1667, 0.8333, 0.183], ["N", 0.0, 0.0, 0.183], ["N", 0.1667, 0.3333, 0.183], ["N", 0.3333, 0.6667, 0.183], ["N", 0.3333, 0.1667, 0.183], ["N", 0.5, 0.5, 0.183], ["N", 0.6667, 0.8333, 0.183], ["N", 0.5, 0.0, 0.183], ["N", 0.6667, 0.3333, 0.183], ["N", 0.8333, 0.6667, 0.183], ["N", 0.8333, 0.1667, 0.183], ["Ga", 0.0, 0.5, 0.2254], ["Ga", 0.1667, 0.8333, 0.2254], ["Ga", 0.0, 0.0, 0.2254], ["Ga", 0.1667, 0.3333, 0.2254], ["Ga", 0.3333, 0.6667, 0.2254], ["Ga", 0.3333, 0.1667, 0.2254], ["Ga", 0.5, 0.5, 0.2254], ["Ga", 0.6667, 0.8333, 0.2254], ["Ga", 0.5, 0.0, 0.2254], ["Ga", 0.6667, 0.3333, 0.2254], ["Ga", 0.8333, 0.6667, 0.2254], ["Ga", 0.8333, 0.1667, 0.2254], ["N", 0.1667, 0.6667, 0.2393], ["N", 0.3333, 1.0, 0.2393], ["N", 0.1667, 0.1667, 0.2393], ["N", 0.3333, 0.5, 0.2393], ["N", 0.5, 0.8333, 0.2393], ["N", 0.5, 0.3333, 0.2393], ["N", 0.6667, 0.6667, 0.2393], ["N", 0.8333, 1.0, 0.2393], ["N", 0.6667, 0.1667, 0.2393], ["N", 0.8333, 0.5, 0.2393], ["N", 0.0, 0.8333, 0.2393], ["N", 1.0, 0.3333, 0.2393], ["H", 0.3333, 1.0, 0.2615], ["H", 0.1667, 0.1667, 0.2615], ["H", 0.3333, 0.5, 0.2615], ["H", 0.5, 0.8333, 0.2615], ["H", 0.6667, 0.6667, 0.2615], ["H", 0.6667, 0.1667, 0.2615], ["H", 0.8333, 0.5, 0.2615], ["H", 0.0, 0.8333, 0.2615], ["H", 1.0, 0.3333, 0.2615], ["O", 0.8425, 0.5213, 0.7035], ["O", 0.8161, 0.8238, 0.9094], ["O", 0.8206, 0.666, 0.8498], ["Dy", 0.0332, 0.729, 0.6789], ["Al", 0.19, 0.7024, 0.9302], ["Dy", 0.8092, 0.4759, 0.8687], ["O", 0.9532, 0.862, 0.6995], ["O", 0.5088, 0.3556, 0.7036], ["Dy", 0.7913, 0.118, 0.7307], ["O", 0.015, 0.5286, 0.652], ["O", 0.487, 0.528, 0.8265], ["O", 0.4863, 0.4323, 0.8902], ["Al", 0.3084, 0.8474, 0.7231], ["Al", 0.7297, 0.1232, 0.8832], ["O", 0.8604, 0.527, 0.7846], ["O", 0.1363, 0.5579, 0.793], ["O", 0.6619, 0.3393, 0.6509], ["Dy", 0.3646, 0.9482, 0.8063], ["Dy", 0.1502, 0.8661, 0.8625], ["O", 0.9736, 0.9822, 0.9588], ["O", 0.2747, 0.2269, 0.8407], ["O", 0.6721, 0.3289, 0.9595], ["O", 0.7784, 0.5231, 0.9127], ["O", 0.6228, 0.6719, 0.7659], ["Dy", 0.1932, 0.5414, 0.6803], ["O", 0.002, 0.3297, 0.7011], ["O", 0.3618, 0.159, 0.961], ["Al", 0.4648, 0.8245, 0.9465], ["Al", 0.8463, 0.8588, 0.6674], ["Dy", 0.7675, 0.3991, 0.7421], ["O", 0.3141, 0.4856, 0.7115], ["O", 0.9844, 0.9943, 0.6472], ["O", 0.6565, 0.3957, 0.832], ["Dy", 0.6337, 0.6107, 0.9219], ["O", 0.1826, 0.3285, 0.961], ["O", 0.1645, 0.2789, 0.904], ["Dy", 0.0888, 0.2096, 0.8622], ["Dy", 0.4782, 0.1417, 0.6807], ["Dy", 0.549, 0.8482, 0.6724], ["O", 0.8007, 0.8564, 0.8122], ["O", 0.4968, 0.4873, 0.9562], ["O", 0.5818, 0.387, 0.7727], ["Dy", 0.0699, 0.7039, 0.7756], ["Dy", 0.8013, 0.8348, 0.7366], ["Al", 0.1504, 0.545, 0.8704], ["O", 0.2042, 0.1375, 0.7735], ["O", 0.5444, 0.6964, 0.8772], ["O", 0.9205, 0.3253, 0.7552], ["O", 0.8185, 0.6429, 0.9609], ["O", 0.7864, 0.9698, 0.6949], ["O", 0.3493, 0.1798, 0.6503], ["O", 0.149, 0.7954, 0.9587], ["O", 0.8507, 0.1889, 0.648], ["Dy", 0.9874, 0.8184, 0.9359], ["Dy", 0.9977, 0.1585, 0.6744], ["O", 0.4477, 0.1664, 0.8083], ["O", 0.4975, 0.9791, 0.9636], ["Dy", 0.4648, 0.8528, 0.8742], ["O", 0.2523, 0.7069, 0.8524], ["O", 0.6696, 0.2436, 0.8815], ["O", 0.7109, 0.2057, 0.7954], ["O", 0.5224, 0.0093, 0.6516], ["Dy", 0.1357, 0.026, 0.7312], ["Dy", 0.7074, 0.6076, 0.8061], ["O", 0.6823, 0.2186, 0.7103], ["Dy", 0.3599, 0.3079, 0.7988], ["Dy", 0.9413, 0.3696, 0.8039], ["Dy", 0.4573, 0.2193, 0.8624], ["Dy", 0.6731, 0.5307, 0.6757], ["O", 0.6831, 0.9462, 0.7601], ["O", 0.3631, 0.8132, 0.9154], ["O", 0.6868, 0.9976, 0.8545], ["O", 0.0943, 0.7603, 0.9029], ["O", 0.9648, 0.085, 0.7433], ["Dy", 0.4839, 0.7697, 0.759], ["Dy", 0.5203, 0.1385, 0.9334], ["Dy", 0.1253, 0.3241, 0.7407], ["O", 0.5049, 0.5013, 0.6477], ["O", 0.0245, 0.9792, 0.8554], ["O", 0.184, 0.844, 0.649], ["Dy", 0.4927, 0.4928, 0.7369], ["O", 0.3132, 0.6742, 0.96], ["O", 0.3034, 0.8376, 0.7619], ["O", 0.9614, 0.176, 0.8156], ["O", 0.1639, 0.6903, 0.7109], ["O", 0.8545, 0.1792, 0.9593], ["O", 0.3772, 0.9863, 0.8543], ["O", 0.138, 0.856, 0.8122], ["O", 0.3052, 0.9952, 0.7113], ["Dy", 0.8025, 0.9953, 0.9343], ["O", 0.8947, 0.1634, 0.8958], ["O", 0.3223, 0.4618, 0.7727], ["O", 0.6183, 0.8114, 0.9562], ["O", 0.8487, 0.7013, 0.6507], ["O", 0.1345, 0.5433, 0.9081], ["Al", 0.8149, 0.4863, 0.9477], ["O", 0.6443, 0.6639, 0.7076], ["Dy", 0.0315, 0.9901, 0.803], ["Dy", 0.3287, 0.2961, 0.9313], ["Al", 0.6184, 0.2923, 0.8009], ["Dy", 0.0383, 0.338, 0.9321], ["O", 0.1675, 0.3494, 0.6501], ["Dy", 0.3216, 0.597, 0.8151], ["Dy", 0.7935, 0.8384, 0.8621], ["O", 0.3591, 0.6784, 0.6512], ["O", 0.4634, 0.8451, 0.716], ["O", 0.9726, 0.4913, 0.9578], ["O", 0.9819, 0.8431, 0.7623], ["O", 0.6951, 0.823, 0.6466], ["O", 0.4779, 0.8249, 0.806], ["Al", 0.4419, 0.5201, 0.8643], ["Dy", 0.8385, 0.3455, 0.6738], ["O", 0.6193, 0.0034, 0.9102], ["Dy", 0.3381, 0.3428, 0.674], ["Dy", 0.7314, 0.0125, 0.8074], ["O", 0.985, 0.449, 0.8527], ["O", 0.1747, 0.2041, 0.7059], ["O", 0.3707, 0.1444, 0.9037], ["O", 0.2582, 0.473, 0.8573]]}, "definitions": "The barrier for holes is the channel's valence edge less the insulator's, and that for electrons is the insulator's conduction edge less the channel's. By our own rule, the glass's valence edge passes over one filled level for every 20 anions, which in oxides usually puts it 0.2 to 0.7 eV under the highest, and with nitrogen can put it further. Its conduction edge passes over up to as many empty levels that are spread over fewer than ten atoms.", "run_times": ["r²SCAN and HSE06 on the channel's crystal in our DFT code (4 atoms): 11 s on 16 vCPUs (Intel Xeon).", "melt, quench and vibrations of the glass with PET-MAD, 6 runs (100 atoms): 2,158 to 2,478 s each on 4 vCPUs (AMD EPYC).", "r²SCAN relaxation of the glass in our DFT code, 6 runs (100 atoms): 211 to 619 s each on 16 vCPUs (AMD EPYC).", "levels of the glass in our DFT code, once with HSE06 and twice with dielectric-dependent PBE0, 6 runs (100 atoms): 226 to 355 s each on 16 vCPUs (AMD EPYC, Intel Xeon).", "melt and quench of the insulator on the channel with PET-MAD, 10 runs (287 atoms): 733 to 1,609 s each on 16 vCPUs (AMD EPYC, Intel Xeon).", "r²SCAN relaxation of the stack in our DFT code, 10 runs (377 atoms): 298 to 731 s each on 16 vCPUs (AMD EPYC, Intel Xeon)."]}